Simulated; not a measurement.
{"formula": "KNa2NpO4", "space_group": "Fmmm", "property": "magnetic ground state among collinear orders", "method": {"name": "r²SCAN+U (U = 1 eV on Np)", "program": "dft", "known_error": "Our tests don't give its error for the magnetic order of a compound of Np or Pu, and it can choose the wrong order, or give one to a crystal that really has none."}, "notes": ["The moments are spins alone, and a site's is that within a sphere whose radius is about 0.4 of its atom's shortest bond.", "A label such as O3 counts that element's sites, in the structure's order.", "The values with spin–orbit coupling rest on a further run, with no atom moved and the spins started along c. All the others leave it out. A small change in an actinide's spin doesn't show that the coupling matters little.", "The moments on neptunium are the spins alone, without the orbital moment, which opposes the spin and is usually as large or larger. The real moments on neptunium, and their order, may be quite different, or they may vanish.", "With spin–orbit coupling a gap in r²SCAN+U is usually too narrow, so it needn't be nearer the real one than the gap without."], "caution": "Some of these results are doubtful; see the notes after them.", "values": {"magnetic_order": "antiferromagnetic", "kind_of_order_is_decided_in_this_method": true, "net_moment_μB_per_formula_unit": 0.0, "site_moments_μB": {"Np": [1.73, -1.73], "O3": [0.09, -0.09]}, "with_spin_orbit": {"sizes_of_spin_moments_μB": {"Np": 1.59}}, "without_it_on_the_same_k_points": {"sizes_of_spin_moments_μB": {"Np": 1.73}}, "list_of_orders": [{"order": "the ground state's order (spins opposed in none of the Np–Np pairs at 3.59 Å, all at 4.77 Å, all at 5.74 Å and none at 5.92 Å)", "energy_meV_per_magnetic_atom": -0.9}, {"order": "spins opposed in none of the Np–Np pairs at 3.59 Å, all at 4.77 Å, none at 5.74 Å and all at 5.92 Å", "energy_meV_per_magnetic_atom": -0.8}, {"order": "spins opposed in none of the Np–Np pairs at 3.59 Å, half at 4.77 Å, half at 5.74 Å and none at 5.92 Å", "energy_meV_per_magnetic_atom": -0.5}, {"order": "spins opposed in none of the Np–Np pairs at 3.59 Å, half at 4.77 Å, half at 5.74 Å and all at 5.92 Å", "energy_meV_per_magnetic_atom": -0.5}, {"order": "parallel spins", "energy_meV_per_magnetic_atom": 0}]}, "structure": {"cell": {"a": 7.08, "b": 9.528, "c": 13.567}, "sites": [["K", "8i", 0, 0, 0.112], ["Na", "8e", 0.25, 0.25, 0], ["Na", "8f", 0.25, 0.25, 0.25], ["Np", "8i", 0, 0, 0.3677], ["O", "8d", 0.25, 0, 0.25], ["O", "8g", 0.3034, 0, 0], ["O", "16m", 0, 0.2066, 0.3717]], "relaxed_in": "r²SCAN+U (U = 1 eV on Np)", "starting_structure": "a calculated one, made by putting other elements into a structure from the Materials Project or the Crystallography Open Database and relaxing it with the learned potential PET-OMat"}, "ground_state": {"method": "r²SCAN+U", "program": "dft", "energy_above_hull_meV_per_atom": 18}, "notes_on_the_results": {"notes": ["By their coarse meshes of k-points, the list's energies can be several meV off.", "Spins are parallel out to 3.59 Å, and opposed in all of the Np–Np pairs at 4.77 Å and in all at 5.74 Å. The spins form alternating (110) layers, 2.8 Å apart. The pairs that O bridges at over 140° are Np–O–Np at 4.77 Å (180°), all opposed.", "This is the lowest state found from 14 collinear starts. The list's distances and energies, per Np, are from rougher runs with fewer k-points, on the structure relaxed from parallel spins. With the full k-points, and relaxed only where that promised a gain, this state lies 1.0 meV per Np below parallel spins. Relaxing this order promised next to no gain, so its structure is the one to which the parallel start relaxed. The list leaves out further states, from +0.3 up.", "An order of the f orbitals strains the crystal by up to 0.3% and shifts atoms by up to 0.01 Å, which is averaged out in the structure that is given.", "The electrons with a U may settle in several states, and this is the lowest that a search found in this cell. The orbitals with a U have less symmetry than the starting structure, and the atoms were free to follow. A run that starts from free atoms' orbitals, with high parallel spins, ends instead in another insulating state. That lies 19 meV per atom above the lowest state that a search of the orbitals finds, with both on a starting guess that a learned potential had relaxed and DFT hadn't.", "The ground state's band edges weren't searched for again with spin–orbit coupling, so its gap with that may be too wide."]}}